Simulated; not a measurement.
{"material": "amorphous SiO₂/largely crystalline HfO₂ with an oxide layer of 50% La and 50% W, at 10.9×10¹⁴ cations/cm²", "family": "thinner and thicker dipole layers between amorphous silica and largely crystalline hafnia", "design": {"dopant": "W", "codopant": "La", "share": 50, "cations": 12}, "added_cations_1e14_per_cm2": {"La": 5.44, "W": 5.44}, "method": "Learned potentials made this structure. NEP89 quenched the two films, and PET-MAD relaxed them, and then, with every mass set to 25 u, melted the middle of the stack at 5000 K, held it at 3200 K for 4.5 ps, cooled it to 1400 K in 9 ps and then to 100 K, and relaxed it. r²SCAN at 500 eV (PAW, Γ point, dipole correction) then relaxed it for up to 12 steps, towards 0.12 eV/Å. Atoms tagged 0 stayed where the potentials put them, and those tagged 2 moved as one body. The undoped stacks' and crystalline oxides' values were calculated beforehand in the DFT code, with the same PAW files. A threshold shift is the vacuum step of a blank, which is the same stack with a layer of HfO₂, less this stack's. The blank's layer has as many cations as this one. What HSE06 adds to the blank is taken from a blank with eight. No cell was tested for whether bonds still join the silica to the hafnia.", "check_against_measurements": "At this dose the method failed its check. With La, Al and Y, mean shifts from the blank were 0.37 V off, where predicting no shift gives 0.29, though the three came out in the measured order. From the stack with no layer, which wasn't the check's zero, they were 0.20 V off. The measured values were interpolated or scaled from other doses, and the other elements and quantities are unchecked at this one. Measured with La alone, in other stacks: −55 mV for each 10¹⁴/cm² (Suarez-Segovia et al., IEEE Electron Device Letters), and −0.35 V from a cap of unknown dose (Sato et al., VLSI Symposium 2008). No measured shift was compared for W.", "limits": "There is no silicon channel, gate metal or fixed charge, and the layer was put at the interface by hand. The potentials have no explicit long-range electrostatics. PET-MAD's energies favour large dipoles more than r²SCAN's do, so it probably exaggerates differences between layers. The slab's free faces can set its gap. The melt's height is fixed by an assumed volume for each oxide, which the added thickness mostly repeats.", "note": "This is one small glass. Its step scatters from glass to glass by 0.6 to 1.2 V, depending on the layer, so only the mean of many is a prediction. A state's shares are as the DFT code divides it among the atoms, and another division would give other shares.", "zero_of_the_shifts": "The blank only adds HfO₂ to HfO₂, which should shift nothing, yet its vacuum step lies 0.41 ± 0.05 V from that of the stack with no layer, for an unknown cause. So the zero of these shifts is unsure by about that much, and those from the blank were mostly more negative than the measured ones.", "threshold_shift_of_all_cells_V": {"mean": -0.725, "standard_error": 0.071, "cells": 125, "mean_from_the_stack_with_no_layer": -0.318}, "r2SCAN": {"vacuum_step_hafnia_less_silica_eV": -0.531, "slab_gap_eV": 2.714, "highest_filled_state_shares": {"Si": 0.0, "O": 0.95, "Hf": 0.04, "W": 0.0, "La": 0.0}, "lowest_empty_state_shares": {"Si": 0.01, "O": 0.41, "Hf": 0.0, "W": 0.55, "La": 0.03}, "threshold_shift_V": -1.583, "largest_force_left_eV_per_angstrom": 0.102, "dopants": {"La": {"effective_coordination_number": 5.39, "oxygen_bond_angstrom": 2.422, "share_of_its_oxygens_on_Si": 0.16, "share_of_its_oxygens_on_Hf": 0.38}, "W": {"effective_coordination_number": 4.34, "oxygen_bond_angstrom": 1.826, "share_of_its_oxygens_on_Si": 0.15, "share_of_its_oxygens_on_Hf": 0.26}}, "Si_O_Si_bridges": 44, "oxygens_on_one_Si": 8, "O_O_bonds": 0}, "structure_from_the_learned_potentials": {"cell_angstrom": [10.5, 10.5, 32.0], "elements": "Si O Si O Si O Si Si O O O Si O Si O O O Si O O O O Si O Si O O O O Si O O O O O O Si Si Si Si Si O O O O O Si O O O O O O O O O Si O O O Si Si O O O Si O Si O O Si Si O O Hf Hf O O Hf O Hf O O O O Hf Hf O Hf O Hf O O Hf O O O O O Hf O Hf O O O O Hf O O O O Hf O O Hf O O Hf Hf O O Hf O Hf Hf O Hf O O O Hf O O O Hf O O O O O O Hf Hf O W O O W La O W O O W O O O W O O O O La La W O O O O O La O O O O O O La O O O La O", "tags": "010100001111110111111101100110010010111010000111100000100001010011010010121221122121122112221112211121211111221211112211122212121221221222121222111111111111111111111111111111111111111", "positions_angstrom": [[3.743, 9.258, 7.3], [5.467, 3.587, 10.792], [0.996, 9.025, 6.458], [1.298, 2.111, 11.109], [5.669, 6.847, 7.466], [3.729, 0.395, 7.513], [1.188, 6.043, 6.139], [9.689, 3.949, 5.907], [7.771, 9.358, 12.813], [3.805, 8.51, 16.88], [9.83, 3.695, 12.408], [8.696, 1.23, 9.376], [1.428, 9.4, 14.802], [1.521, 3.705, 10.766], [6.398, 7.084, 8.891], [8.087, 7.969, 10.631], [3.787, 1.468, 10.788], [0.264, 4.94, 12.875], [0.365, 4.432, 9.869], [8.742, 10.464, 10.394], [5.3, 5.55, 12.594], [2.498, 0.103, 12.653], [3.985, 4.706, 6.26], [8.401, 2.505, 15.316], [2.346, 0.843, 11.213], [5.349, 4.508, 5.334], [6.988, 3.467, 7.168], [8.677, 2.521, 10.392], [3.89, 8.798, 14.15], [10.188, 5.199, 8.573], [9.614, 4.097, 7.535], [10.161, 8.931, 11.96], [8.946, 6.193, 8.857], [3.477, 3.138, 6.499], [1.716, 4.472, 12.233], [4.702, 2.614, 8.58], [6.241, 4.709, 11.65], [0.684, 7.69, 11.754], [4.237, 2.863, 10.077], [4.295, 1.884, 7.196], [8.534, 2.88, 11.964], [2.595, 9.152, 6.15], [4.532, 5.652, 7.51], [8.241, 4.316, 5.202], [0.747, 9.041, 8.069], [2.947, 3.852, 10.032], [4.477, 8.07, 15.462], [1.2, 7.649, 10.218], [1.975, 7.962, 12.673], [8.18, 1.117, 6.164], [0.695, 7.567, 5.792], [9.844, 1.242, 8.173], [0.072, 10.287, 5.97], [0.232, 5.026, 5.321], [1.796, 10.235, 10.18], [2.716, 5.594, 5.735], [6.854, 4.629, 6.016], [5.634, 1.477, 6.383], [7.288, 1.22, 8.574], [7.309, 3.843, 12.591], [9.772, 1.103, 6.522], [8.671, 9.226, 11.421], [5.046, 8.304, 6.963], [3.22, 8.6, 8.693], [7.29, 5.478, 10.714], [7.694, 6.688, 9.75], [6.85, 6.189, 6.526], [1.75, 8.875, 9.316], [0.929, 5.877, 7.75], [10.278, 2.436, 5.723], [2.421, 9.25, 13.577], [7.044, 1.832, 7.078], [4.434, 1.033, 19.342], [3.082, 3.141, 24.785], [2.773, 6.632, 22.691], [1.833, 6.632, 26.372], [5.936, 4.887, 26.795], [9.289, 10.168, 20.99], [8.107, 10.188, 22.695], [0.686, 4.883, 26.798], [1.833, 3.135, 26.372], [9.453, 8.46, 23.149], [8.331, 3.134, 24.786], [4.231, 8.236, 23.138], [0.52, 5.049, 17.047], [9.745, 8.383, 25.267], [7.083, 3.135, 26.372], [9.084, 7.324, 20.944], [8.357, 3.036, 22.683], [0.689, 8.383, 26.792], [4.495, 8.387, 25.267], [5.61, 10.136, 24.982], [1.713, 4.88, 22.997], [2.729, 10.215, 22.707], [1.785, 1.487, 22.528], [0.688, 1.385, 26.795], [8.33, 6.638, 24.785], [4.2, 10.067, 21.381], [5.667, 4.638, 19.228], [2.928, 3.177, 22.624], [3.129, 4.888, 26.744], [5.397, 8.354, 21.479], [0.359, 6.631, 24.982], [1.681, 8.41, 23.065], [4.978, 8.796, 19.176], [1.788, 3.552, 20.903], [5.379, 4.99, 21.244], [6.915, 8.347, 22.918], [0.361, 3.135, 24.981], [3.08, 10.134, 24.784], [6.599, 6.712, 20.939], [9.746, 4.883, 25.268], [6.975, 1.517, 22.614], [9.476, 5.021, 23.021], [7.945, 10.478, 19.406], [1.5, 9.891, 21.007], [8.38, 1.388, 26.743], [1.832, 10.133, 26.369], [0.274, 8.467, 21.6], [2.244, 10.207, 18.352], [9.703, 0.52, 18.453], [9.746, 1.386, 25.268], [5.938, 1.385, 26.797], [7.082, 6.636, 26.371], [5.398, 1.235, 21.34], [3.13, 8.385, 26.742], [7.991, 6.654, 22.569], [3.13, 1.387, 26.737], [6.702, 9.98, 21.059], [8.377, 4.886, 26.74], [4.495, 4.886, 25.268], [9.744, 5.386, 19.634], [8.381, 8.386, 26.744], [8.33, 10.137, 24.786], [0.341, 4.809, 21.404], [5.609, 3.136, 24.983], [3.08, 6.636, 24.785], [5.938, 8.388, 26.794], [4.246, 1.39, 23.15], [0.357, 10.134, 24.982], [9.41, 1.302, 23.206], [4.498, 1.385, 25.266], [7.084, 10.136, 26.373], [5.609, 6.637, 24.98], [9.06, 1.67, 16.863], [4.656, 0.532, 16.879], [3.152, 5.324, 18.227], [6.654, 2.115, 14.12], [0.695, 1.49, 20.32], [7.882, 8.522, 18.915], [4.019, 10.114, 18.238], [6.548, 0.468, 14.684], [2.855, 3.633, 15.969], [8.92, 6.892, 19.004], [4.09, 6.649, 21.038], [4.555, 6.455, 15.569], [8.305, 7.337, 14.686], [2.021, 4.192, 17.443], [6.076, 8.546, 15.528], [7.439, 0.881, 17.458], [8.796, 9.788, 15.655], [6.889, 1.728, 19.866], [4.14, 4.513, 14.207], [0.61, 9.5, 16.807], [7.64, 8.951, 14.634], [0.162, 1.252, 16.196], [10.288, 7.575, 18.135], [6.071, 3.385, 15.423], [4.53, 3.095, 21.229], [7.806, 6.108, 17.768], [5.757, 2.556, 18.04], [4.259, 4.966, 23.061], [9.619, 3.111, 21.171], [1.206, 6.703, 21.215], [8.065, 1.603, 12.845], [5.132, 2.366, 13.27], [9.126, 3.209, 17.707], [5.202, 6.599, 18.179], [1.725, 2.733, 18.378], [0.187, 5.105, 14.438], [7.041, 4.677, 22.376], [8.989, 4.941, 15.89], [10.397, 6.328, 12.105]]}, "structure_after_r2SCAN": {"cell_angstrom": [10.5, 10.5, 32.0], "elements": "Si O Si O Si O Si Si O O O Si O Si O O O Si O O O O Si O Si O O O O Si O O O O O O Si Si Si Si Si O O O O O Si O O O O O O O O O Si O O O Si Si O O O Si O Si O O Si Si O O Hf Hf O O Hf O Hf O O O O Hf Hf O Hf O Hf O O Hf O O O O O Hf O Hf O O O O Hf O O O O Hf O O Hf O O Hf Hf O O Hf O Hf Hf O Hf O O O Hf O O O Hf O O O O O O Hf Hf O W O O W La O W O O W O O O W O O O O La La W O O O O O La O O O O O O La O O O La O", "tags": "010100001111110111111101100110010010111010000111100000100001010011010010121221122121122112221112211121211111221211112211122212121221221222121222111111111111111111111111111111111111111", "positions_angstrom": [[3.743, 9.258, 7.3], [5.493, 3.681, 10.741], [0.996, 9.025, 6.458], [1.304, 2.172, 11.074], [5.669, 6.847, 7.466], [3.729, 0.395, 7.513], [1.188, 6.043, 6.139], [9.689, 3.949, 5.907], [7.726, 9.48, 12.779], [3.717, 8.961, 16.857], [9.805, 3.747, 12.328], [8.694, 1.276, 9.375], [1.351, 9.535, 14.755], [1.531, 3.768, 10.772], [6.398, 7.084, 8.891], [8.103, 8.064, 10.571], [3.804, 1.539, 10.799], [0.205, 4.995, 12.84], [0.373, 4.461, 9.86], [8.774, 10.546, 10.415], [5.259, 5.655, 12.565], [2.448, 0.174, 12.606], [3.985, 4.706, 6.26], [8.327, 2.704, 15.224], [2.349, 0.912, 11.177], [5.349, 4.508, 5.334], [6.988, 3.467, 7.168], [8.633, 2.6, 10.344], [3.86, 8.988, 14.124], [10.188, 5.199, 8.573], [9.614, 4.097, 7.535], [10.14, 8.985, 11.975], [8.946, 6.193, 8.857], [3.477, 3.138, 6.499], [1.678, 4.537, 12.234], [4.702, 2.614, 8.58], [6.211, 4.806, 11.645], [0.668, 7.75, 11.77], [4.251, 2.928, 10.076], [4.295, 1.884, 7.196], [8.493, 2.952, 11.923], [2.595, 9.152, 6.15], [4.532, 5.652, 7.51], [8.241, 4.316, 5.202], [0.747, 9.041, 8.069], [2.961, 3.916, 10.04], [4.424, 8.39, 15.506], [1.208, 7.72, 10.243], [1.95, 8.015, 12.706], [8.18, 1.117, 6.164], [0.695, 7.567, 5.792], [9.844, 1.242, 8.173], [0.072, 10.287, 5.97], [0.232, 5.026, 5.321], [1.829, 10.314, 10.115], [2.716, 5.594, 5.735], [6.854, 4.629, 6.016], [5.634, 1.477, 6.383], [7.288, 1.22, 8.574], [7.288, 3.941, 12.589], [9.772, 1.103, 6.522], [8.659, 9.3, 11.425], [5.046, 8.304, 6.963], [3.22, 8.6, 8.693], [7.307, 5.578, 10.765], [7.713, 6.742, 9.753], [6.85, 6.189, 6.526], [1.758, 8.918, 9.318], [0.929, 5.877, 7.75], [10.278, 2.436, 5.723], [2.368, 9.352, 13.561], [7.044, 1.832, 7.078], [4.312, 1.52, 19.312], [2.892, 3.628, 24.771], [2.598, 7.114, 22.675], [1.643, 7.12, 26.358], [5.746, 5.375, 26.781], [9.116, 10.62, 20.965], [7.942, 10.673, 22.681], [0.497, 5.371, 26.784], [1.644, 3.623, 26.357], [9.27, 8.936, 23.124], [8.141, 3.622, 24.772], [4.04, 8.731, 23.117], [0.318, 5.568, 16.964], [9.555, 8.87, 25.253], [6.893, 3.623, 26.358], [8.932, 7.749, 20.929], [8.188, 3.522, 22.677], [0.499, 8.871, 26.778], [4.306, 8.875, 25.253], [5.42, 10.624, 24.968], [1.543, 5.362, 22.996], [2.558, 10.682, 22.689], [1.619, 1.958, 22.53], [0.498, 1.873, 26.78], [8.14, 7.126, 24.771], [4.03, 10.547, 21.356], [5.484, 5.094, 19.235], [2.756, 3.65, 22.612], [2.94, 5.376, 26.73], [5.233, 8.837, 21.48], [0.169, 7.119, 24.968], [1.491, 8.887, 23.059], [4.863, 9.306, 19.163], [1.62, 4.02, 20.912], [5.209, 5.458, 21.261], [6.737, 8.827, 22.908], [0.171, 3.623, 24.967], [2.89, 10.622, 24.77], [6.424, 7.18, 20.941], [9.556, 5.371, 25.254], [6.81, 2.01, 22.571], [9.307, 5.503, 23.014], [7.777, 10.856, 19.387], [1.33, 10.363, 20.995], [8.19, 1.876, 26.729], [1.642, 10.621, 26.355], [0.109, 8.932, 21.584], [2.147, 10.698, 18.303], [9.566, 0.894, 18.435], [9.556, 1.873, 25.254], [5.748, 1.873, 26.783], [6.892, 7.124, 26.356], [5.227, 1.71, 21.326], [2.94, 8.873, 26.728], [7.826, 7.138, 22.557], [2.94, 1.875, 26.723], [6.535, 10.455, 21.053], [8.187, 5.374, 26.726], [4.306, 5.374, 25.254], [9.65, 5.845, 19.594], [8.191, 8.874, 26.73], [8.14, 10.624, 24.772], [0.178, 5.287, 21.401], [5.42, 3.623, 24.969], [2.891, 7.123, 24.771], [5.749, 8.876, 26.78], [4.078, 1.863, 23.129], [0.167, 10.622, 24.968], [9.236, 1.78, 23.18], [4.308, 1.873, 25.252], [6.894, 10.623, 26.359], [5.419, 7.125, 24.966], [8.969, 1.984, 16.857], [4.572, 1.019, 16.835], [2.891, 5.86, 18.273], [6.63, 2.334, 14.102], [0.501, 1.963, 20.34], [7.676, 8.895, 18.946], [3.922, 10.612, 18.195], [6.484, 0.67, 14.621], [2.723, 4.113, 16.032], [8.781, 7.315, 18.969], [3.933, 7.132, 21.012], [4.485, 6.779, 15.68], [8.188, 7.569, 14.709], [1.802, 4.716, 17.452], [6.025, 8.85, 15.577], [7.33, 1.212, 17.413], [8.758, 10.037, 15.616], [6.782, 2.155, 19.822], [4.148, 4.775, 14.315], [0.606, 9.853, 16.779], [7.573, 9.21, 14.632], [0.082, 1.586, 16.198], [10.121, 8.085, 18.124], [6.055, 3.676, 15.41], [4.37, 3.567, 21.224], [7.696, 6.5, 17.734], [5.72, 3.029, 18.037], [4.083, 5.452, 23.045], [9.447, 3.608, 21.159], [1.06, 7.181, 21.206], [7.987, 1.697, 12.798], [5.075, 2.628, 13.311], [8.929, 3.578, 17.615], [5.032, 7.075, 18.271], [1.421, 3.279, 18.388], [0.035, 5.185, 14.387], [6.871, 5.144, 22.364], [8.802, 5.265, 15.819], [10.366, 6.385, 12.058]]}, "run_times": ["melt and quench of 2 cells with the learned potential PET-MAD, 64 runs (183 atoms): 2,870 to 6,989 s each on 4 vCPUs (AMD EPYC, Intel Xeon).", "r²SCAN relaxation, 127 runs (183 atoms): 169 to 1,057 s each on 16 vCPUs (AMD EPYC, Intel Xeon).", "HSE06 single point, 3 runs (183 atoms): 567 to 1,254 s each on 16 vCPUs (AMD EPYC, Intel Xeon)."]}